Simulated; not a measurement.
{"formula": "BaMo2H8", "space_group": "Cm", "property": "band gap", "method": {"name": "HSE06, without phonons or spin–orbit coupling, but for the values that name the coupling", "program": "our DFT code", "known_error": "In our tests on 27 semiconductors to which it gave under 1 eV, HSE06 missed the measured gap by 0.2 eV on average."}, "notes": ["The change that spin–orbit coupling makes to the gap is from HSE06 made self-consistent with it.", "Coordinates of k are in the reciprocal axes of the conventional cell."], "caution": "The crystal's structure or ground state is in some doubt; see the notes after the results.", "values": {"band_gap_eV": 0.35, "gap_type": "indirect", "valence_top_at": "zone-boundary point k = (0, 1, 0)", "conduction_bottom_at": "zone-boundary point k = (0, 1, 0.5)", "least_direct_gap_eV": 0.4, "least_direct_gap_at": "zone-boundary point k = (0, 1, 0.5)", "band_gap_with_spin_orbit_eV": 0.33, "least_direct_gap_with_spin_orbit_eV": 0.4}, "structure": {"cell": {"a": 4.481, "b": 9.126, "c": 5.451, "beta": 91.25}, "sites": [["Ba", "2a", 0, 0, 0], ["Mo", "4b", 0.0095, 0.3177, 0.4981], ["H", "2a", 0.5047, 0, 0.6508], ["H", "2a", 0.5086, 0, 0.3024], ["H", "4b", 0.2456, 0.2358, 0.2514], ["H", "4b", 0.4389, 0.3723, 0.5586], ["H", "4b", 0.4793, 0.1692, 0.8186]], "relaxed_in": "r²SCAN", "starting_structure": "a calculated one from the Alexandria database"}, "ground_state": {"method": "r²SCAN", "program": "our DFT code", "energy_above_hull_meV_per_atom": 21, "band_gap_eV": 0.0, "magnetic_order": "none"}, "repeats": [{"of": "relaxation and ground state", "report": ["VASP relaxed BaMo₂H₈ again in r²SCAN, from our DFT code's structure but with its own starting spins, with VASP's own PAW files and energies of the elements. Our DFT code's values are in brackets.", "It has space group Cm, with a = 4.484 Å (4.481 Å), b = 9.124 Å (9.126 Å), c = 5.452 Å (5.451 Å), β = 91.21° (91.25°), and no atom shifted by more than 0.006 Å within the cell.", "Formation energy: −0.156 eV per atom (−0.153).", "Volume: 10.14 Å³ per atom (10.13).", "Gap in HSE06: 0.35 eV (0.35).", "Gap in r²SCAN: 0.00 eV (0.00).", "For the gap, VASP ran HSE06 on a coarse k-mesh. Its gap is corrected by the change in our DFT code's from that mesh to the ground state's, which is −0.02 eV."], "run_times": {"this_calculation": ["The learned potential PET-OMat, finite-difference Hessian to precondition DFT's relaxation, 2 runs (11 atoms): 11 to 12 s each on 4 vCPUs (AMD EPYC).", "Our DFT code, HSE06 single point with band energies (11 atoms, 24 k-points, bands at 2 k-points): 8 s on 16 vCPUs (Intel Xeon)."]}}, {"of": "HSE06 with spin–orbit coupling", "report": ["VASP repeated HSE06 on the ground state's structure, at the same band edges and without spin–orbit coupling, and found a gap of 0.35 eV. It ran on a coarse k-mesh. Its gap is corrected by the change in our DFT code's from that mesh to a finer one, which is −0.02 eV and is included in that figure. This project runs VASP with the coupling only where r²SCAN's own gap stays wide with it. With the change that the coupling makes in our DFT code, the gap is 0.33 eV.", "Only the gap without spin–orbit coupling was repeated, so the change that the coupling makes, which was taken from our DFT code, is unchecked."], "run_times": {"this_calculation": ["Our DFT code, HSE06 single point with band energies (11 atoms, 24 k-points, bands at 2 k-points): 8 s on 16 vCPUs (Intel Xeon)."]}}], "notes_on_the_results": {"notes": ["The remaining notes are on the crystal's structure and ground state.", "The ground state's bands, in r²SCAN, touch or overlap only slightly, and that functional can close a real gap."]}, "run_times": {"this_property": ["Our DFT code, HSE06 single point with band energies, 2 runs (11 atoms, 180 k-points): 11 s (bands at 5 k-points) and 47 s (bands at 3 k-points) on 16 vCPUs.", "Our DFT code, HSE06 single point (11 atoms, 180 k-points): 8 s on 16 vCPUs (AMD EPYC).", "Our DFT code, r²SCAN+SOC single point with band energies (11 atoms, 240 k-points, with a search for the band edges over many further k-points): 20 s on 16 vCPUs (Intel Xeon).", "Our DFT code, HSE06+SOC single point with band energies, 2 runs (11 atoms, 180 k-points): 4.4 min (bands at 3 k-points) and 4.6 min (bands at 5 k-points) on 16 vCPUs (Intel Xeon).", "Together these used 2.8 vCPU-hours."]}}